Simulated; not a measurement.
{"material": "amorphous SiO₂/largely crystalline HfO₂ with an oxide layer of Mo, at 10.9×10¹⁴ cations/cm²", "family": "thinner and thicker dipole layers between amorphous silica and largely crystalline hafnia", "design": {"dopant": "Mo", "codopant": null, "share": 50, "cations": 12}, "added_cations_1e14_per_cm2": {"Mo": 10.88}, "method": "Learned potentials made this structure. NEP89 quenched the two films, and PET-MAD relaxed them, and then, with every mass set to 25 u, melted the middle of the stack at 5000 K, held it at 3200 K for 4.5 ps, cooled it to 1400 K in 9 ps and then to 100 K, and relaxed it. r²SCAN at 500 eV (PAW, Γ point, dipole correction) then relaxed it for up to 12 steps, towards 0.12 eV/Å. Atoms tagged 0 stayed where the potentials put them, and those tagged 2 moved as one body. The undoped stacks' and crystalline oxides' values were calculated beforehand in the DFT code, with the same PAW files. A threshold shift is the vacuum step of a blank, which is the same stack with a layer of HfO₂, less this stack's. The blank's layer has as many cations as this one. What HSE06 adds to the blank is taken from a blank with eight. No cell was tested for whether bonds still join the silica to the hafnia.", "check_against_measurements": "At this dose the method failed its check. With La, Al and Y, mean shifts from the blank were 0.37 V off, where predicting no shift gives 0.29, though the three came out in the measured order. From the stack with no layer, which wasn't the check's zero, they were 0.20 V off. The measured values were interpolated or scaled from other doses, and the other elements and quantities are unchecked at this one. No measured shift was compared for Mo.", "limits": "There is no silicon channel, gate metal or fixed charge, and the layer was put at the interface by hand. The potentials have no explicit long-range electrostatics. PET-MAD's energies favour large dipoles more than r²SCAN's do, so it probably exaggerates differences between layers. The slab's free faces can set its gap. The melt's height is fixed by an assumed volume for each oxide, which the added thickness mostly repeats.", "note": "This is one small glass. Its step scatters from glass to glass by 0.6 to 1.2 V, depending on the layer, so only the mean of many is a prediction. A state's shares are as the DFT code divides it among the atoms, and another division would give other shares.", "zero_of_the_shifts": "The blank only adds HfO₂ to HfO₂, which should shift nothing, yet its vacuum step lies 0.41 ± 0.05 V from that of the stack with no layer, for an unknown cause. So the zero of these shifts is unsure by about that much, and those from the blank were mostly more negative than the measured ones.", "threshold_shift_of_all_cells_V": {"mean": -0.455, "standard_error": 0.092, "cells": 126, "mean_from_the_stack_with_no_layer": -0.041}, "r2SCAN": {"vacuum_step_hafnia_less_silica_eV": -0.943, "slab_gap_eV": 1.955, "highest_filled_state_shares": {"O": 0.94, "Si": 0.0, "Hf": 0.05, "Mo": 0.0}, "lowest_empty_state_shares": {"O": 0.39, "Si": 0.01, "Hf": 0.0, "Mo": 0.6}, "threshold_shift_V": -0.973, "largest_force_left_eV_per_angstrom": 0.105, "dopants": {"Mo": {"effective_coordination_number": 3.97, "oxygen_bond_angstrom": 1.789, "share_of_its_oxygens_on_Si": 0.2, "share_of_its_oxygens_on_Hf": 0.41}}, "Si_O_Si_bridges": 43, "oxygens_on_one_Si": 10, "O_O_bonds": 0}, "structure_from_the_learned_potentials": {"cell_angstrom": [10.5, 10.5, 33.0], "elements": "O Si Si Si O O O Si O O O Si Si O Si O Si Si Si O Si O O Si O O O Si Si O O O O O Si O O Si O O Si O O O O Si O O Si O O O O Si O Si O O O Si Si O O Si O O O O O O O O O O O O O O O Hf O O O Hf O O O Hf O O Hf O Hf O O O O Hf O O O Hf O O Hf O O Hf Hf Hf O O O Hf O Hf O O O O O Hf Hf Hf Hf O O O Hf Hf O O Hf O O O Hf Hf Hf O Hf O O O O O O O Mo O Mo O O O O Mo O O O O O O O O Mo Mo O Mo O O O Mo O O O Mo Mo O O O Mo O O O Mo O O O O Mo O O", "tags": "001111000001101110010001101001100011101001111100110101001111100011011110122121111112121212212111211222211221211221212212121221111222122211212221111111111111111111111111111111111111111111111111", "positions_angstrom": [[3.377, 3.662, 5.906], [4.443, 4.417, 6.89], [7.362, 6.849, 8.908], [1.327, 6.921, 14.011], [8.84, 4.52, 14.621], [0.699, 5.687, 14.841], [4.053, 10.207, 8.355], [3.452, 9.07, 7.352], [10.32, 10.194, 5.72], [0.429, 7.787, 7.003], [9.6, 4.135, 7.218], [7.757, 7.435, 11.834], [4.614, 0.236, 9.749], [0.727, 4.237, 5.262], [3.163, 6.691, 11.683], [2.62, 3.254, 10.394], [8.146, 4.977, 13.234], [1.226, 7.245, 8.351], [0.24, 4.218, 8.336], [0.187, 8.108, 13.834], [5.361, 7.169, 6.834], [0.87, 9.965, 8.175], [9.397, 2.346, 5.229], [9.529, 8.594, 9.871], [0.876, 1.382, 9.851], [4.699, 8.564, 6.448], [7.727, 2.863, 10.411], [9.644, 3.925, 5.631], [10.428, 0.563, 8.85], [3.926, 3.128, 13.677], [9.368, 10.216, 9.702], [4.219, 6.012, 6.767], [7.773, 5.666, 7.862], [6.551, 6.678, 5.842], [2.154, 1.76, 10.743], [3.374, 5.683, 10.447], [10.127, 3.752, 9.753], [0.819, 9.331, 6.674], [1.586, 7.105, 18.11], [2.749, 7.837, 8.19], [1.814, 3.294, 6.109], [8.498, 7.987, 8.78], [2.497, 7.556, 14.927], [3.353, 0.728, 10.598], [1.855, 6.363, 12.587], [10.404, 4.312, 14.955], [6.019, 4.172, 6.497], [0.948, 5.666, 8.448], [6.193, 2.51, 10.778], [5.24, 3.822, 10.71], [9.992, 1.498, 7.596], [7.621, 6.252, 19.891], [1.41, 1.772, 5.698], [3.848, 4.202, 9.984], [2.364, 9.515, 6.224], [7.235, 5.285, 6.352], [7.244, 6.561, 10.524], [1.783, 1.708, 12.297], [0.481, 7.892, 9.667], [0.394, 1.896, 13.041], [9.168, 3.303, 10.979], [4.112, 3.984, 8.415], [5.928, 7.349, 8.362], [10.37, 1.303, 6.015], [9.046, 8.28, 11.374], [9.724, 2.106, 11.936], [1.483, 3.366, 7.707], [5.328, 9.552, 10.58], [3.163, 8.262, 11.236], [9.059, 4.569, 11.963], [4.524, 6.831, 12.606], [8.346, 4.826, 5.236], [7.232, 8.48, 18.564], [3.269, 5.296, 25.954], [10.268, 0.045, 25.951], [8.446, 1.214, 24.156], [6.768, 7.823, 25.763], [0.785, 3.922, 23.539], [10.198, 10.1, 22.468], [6.561, 9.611, 20.08], [10.488, 3.731, 16.48], [1.76, 6.889, 21.02], [6.873, 6.003, 17.379], [10.269, 3.822, 27.339], [1.548, 1.47, 24.133], [8.517, 2.528, 27.711], [8.718, 3.858, 23.847], [1.518, 1.158, 26.233], [3.359, 0.244, 22.081], [5.018, 7.78, 27.719], [3.269, 3.82, 27.336], [4.32, 9.743, 13.366], [5.02, 1.157, 26.233], [10.25, 4.846, 21.115], [2.964, 5.357, 23.023], [2.399, 2.721, 21.739], [3.267, 2.569, 25.75], [6.775, 0.156, 23.578], [1.728, 8.778, 23.604], [1.522, 4.968, 27.77], [3.268, 0.042, 25.948], [8.518, 6.414, 26.25], [1.518, 2.528, 27.704], [5.497, 9.058, 23.86], [0.93, 2.966, 20.411], [8.519, 10.224, 27.767], [10.269, 5.298, 25.958], [6.802, 7.51, 23.359], [10.268, 9.077, 27.346], [0.429, 5.998, 19.555], [1.058, 9.655, 20.18], [5.018, 2.527, 27.705], [10.261, 2.573, 25.752], [7.939, 1.996, 20.592], [5.019, 4.967, 27.769], [9.82, 5.295, 23.036], [10.26, 7.824, 25.764], [8.516, 7.781, 27.725], [0.845, 6.546, 23.872], [6.767, 2.571, 25.751], [8.671, 6.684, 24.15], [8.518, 1.161, 26.236], [6.55, 4.27, 23.758], [5.021, 6.409, 26.247], [6.77, 3.82, 27.338], [8.12, 9.118, 23.791], [5.513, 6.126, 24.133], [9.782, 2.207, 21.588], [3.6, 9.735, 23.748], [3.269, 9.076, 27.342], [6.77, 5.296, 25.955], [1.52, 10.223, 27.764], [10.154, 2.2, 23.606], [5.017, 10.223, 27.765], [1.516, 7.781, 27.717], [8.52, 4.969, 27.771], [10.093, 8.466, 23.764], [2.822, 3.248, 23.589], [6.769, 9.075, 27.345], [4.6, 10.153, 19.756], [1.519, 6.41, 26.247], [6.769, 0.043, 25.951], [3.266, 7.821, 25.762], [9.873, 7.634, 21.935], [3.255, 9.246, 17.377], [4.935, 0.898, 24.184], [0.799, 9.014, 16.311], [6.677, 4.34, 13.157], [4.819, 8.692, 12.17], [10.281, 0.913, 16.568], [2.366, 6.968, 22.658], [8.116, 6.568, 13.132], [3.812, 7.965, 22.551], [7.286, 5.656, 22.361], [5.978, 7.166, 15.022], [3.608, 1.029, 20.441], [5.15, 5.136, 20.322], [9.824, 2.237, 19.038], [7.93, 2.316, 16.814], [6.924, 1.007, 18.92], [1.445, 4.372, 19.19], [8.96, 7.558, 16.548], [8.711, 10.269, 20.175], [4.738, 2.272, 20.474], [6.798, 4.881, 20.581], [6.126, 1.259, 17.228], [8.657, 9.679, 15.196], [8.421, 7.136, 18.094], [3.96, 6.605, 16.939], [5.996, 1.864, 15.182], [7.471, 3.583, 19.445], [5.558, 6.034, 16.18], [7.025, 3.279, 21.894], [6.051, 1.959, 12.32], [5.811, 10.171, 16.779], [2.526, 7.85, 16.841], [9.615, 2.317, 17.263], [5.689, 1.443, 9.66], [6.8, 0.599, 21.634], [0.206, 0.528, 13.9], [10.306, 9.555, 14.947], [4.653, 1.994, 17.601], [6.616, 8.328, 21.522], [6.634, 8.441, 12.426], [10.059, 9.248, 20.83], [2.14, 1.522, 19.497], [9.737, 7.874, 19.347], [0.513, 3.166, 14.016], [9.47, 5.586, 18.266], [5.581, 2.965, 13.879], [4.786, 3.504, 23.592], [5.445, 4.428, 15.427]]}, "structure_after_r2SCAN": {"cell_angstrom": [10.5, 10.5, 33.0], "elements": "O Si Si Si O O O Si O O O Si Si O Si O Si Si Si O Si O O Si O O O Si Si O O O O O Si O O Si O O Si O O O O Si O O Si O O O O Si O Si O O O Si Si O O Si O O O O O O O O O O O O O O O Hf O O O Hf O O O Hf O O Hf O Hf O O O O Hf O O O Hf O O Hf O O Hf Hf Hf O O O Hf O Hf O O O O O Hf Hf Hf Hf O O O Hf Hf O O Hf O O O Hf Hf Hf O Hf O O O O O O O Mo O Mo O O O O Mo O O O O O O O O Mo Mo O Mo O O O Mo O O O Mo Mo O O O Mo O O O Mo O O O O Mo O O", "tags": "001111000001101110010001101001100011101001111100110101001111100011011110122121111112121212212111211222211221211221212212121221111222122211212221111111111111111111111111111111111111111111111111", "positions_angstrom": [[3.377, 3.662, 5.906], [4.443, 4.417, 6.89], [7.36, 6.844, 8.907], [1.334, 6.673, 14.055], [8.782, 4.437, 14.67], [0.736, 5.375, 14.81], [4.053, 10.207, 8.355], [3.452, 9.07, 7.352], [10.32, 10.194, 5.72], [0.429, 7.787, 7.003], [9.6, 4.135, 7.218], [7.751, 7.366, 11.841], [4.604, 0.192, 9.771], [0.727, 4.237, 5.262], [3.182, 6.61, 11.709], [2.644, 3.199, 10.438], [8.103, 4.866, 13.264], [1.226, 7.245, 8.351], [0.24, 4.218, 8.336], [0.199, 7.862, 13.892], [5.361, 7.169, 6.834], [0.87, 9.965, 8.175], [9.397, 2.346, 5.229], [9.524, 8.581, 9.889], [0.9, 1.381, 9.821], [4.699, 8.564, 6.448], [7.716, 2.851, 10.358], [9.644, 3.925, 5.631], [10.428, 0.563, 8.85], [3.924, 2.797, 13.664], [9.386, 10.204, 9.719], [4.219, 6.012, 6.767], [7.773, 5.666, 7.862], [6.551, 6.678, 5.842], [2.149, 1.712, 10.773], [3.39, 5.635, 10.442], [10.123, 3.744, 9.756], [0.819, 9.331, 6.674], [1.506, 6.709, 18.126], [2.749, 7.837, 8.19], [1.814, 3.294, 6.109], [8.488, 7.989, 8.792], [2.483, 7.282, 15.012], [3.351, 0.676, 10.638], [1.896, 6.205, 12.612], [10.32, 4.08, 14.99], [6.019, 4.172, 6.497], [0.948, 5.666, 8.448], [6.208, 2.451, 10.784], [5.24, 3.753, 10.725], [9.992, 1.498, 7.596], [7.362, 5.802, 19.886], [1.41, 1.772, 5.698], [3.858, 4.152, 9.994], [2.364, 9.515, 6.224], [7.235, 5.285, 6.352], [7.242, 6.523, 10.512], [1.696, 1.6, 12.304], [0.473, 7.883, 9.667], [0.268, 1.664, 13.006], [9.158, 3.237, 10.964], [4.112, 3.984, 8.415], [5.928, 7.349, 8.362], [10.37, 1.303, 6.015], [9.031, 8.235, 11.386], [9.662, 1.965, 11.853], [1.483, 3.366, 7.707], [5.299, 9.477, 10.563], [3.14, 8.18, 11.29], [9.058, 4.44, 12.023], [4.548, 6.759, 12.601], [8.346, 4.826, 5.236], [7.235, 8.081, 18.623], [3.188, 4.829, 26.05], [10.187, -0.422, 26.047], [8.368, 0.756, 24.245], [6.687, 7.356, 25.86], [0.711, 3.458, 23.602], [10.146, 9.627, 22.582], [6.491, 9.14, 20.175], [10.397, 3.507, 16.521], [1.721, 6.431, 21.11], [6.826, 5.616, 17.38], [10.188, 3.355, 27.435], [1.461, 1.017, 24.229], [8.436, 2.062, 27.807], [8.658, 3.402, 23.925], [1.438, 0.692, 26.329], [3.262, -0.249, 22.196], [4.937, 7.314, 27.815], [3.188, 3.354, 27.432], [4.332, 9.693, 13.371], [4.939, 0.691, 26.329], [10.23, 4.39, 21.185], [2.877, 4.883, 23.141], [2.351, 2.247, 21.82], [3.186, 2.103, 25.846], [6.706, -0.309, 23.684], [1.67, 8.278, 23.698], [1.442, 4.502, 27.866], [3.188, -0.424, 26.044], [8.438, 5.947, 26.347], [1.437, 2.061, 27.8], [5.442, 8.585, 23.938], [0.9, 2.51, 20.489], [8.438, 9.758, 27.863], [10.188, 4.831, 26.054], [6.738, 7.043, 23.438], [10.187, 8.611, 27.442], [0.424, 5.533, 19.634], [0.996, 9.196, 20.289], [4.938, 2.06, 27.801], [10.18, 2.107, 25.848], [7.858, 1.527, 20.709], [4.938, 4.5, 27.865], [9.766, 4.838, 23.112], [10.179, 7.358, 25.86], [8.435, 7.315, 27.822], [0.764, 6.079, 23.975], [6.686, 2.104, 25.847], [8.596, 6.205, 24.24], [8.437, 0.694, 26.332], [6.479, 3.802, 23.872], [4.94, 5.943, 26.343], [6.689, 3.354, 27.435], [8.046, 8.647, 23.884], [5.459, 5.651, 24.217], [9.719, 1.748, 21.646], [3.54, 9.248, 23.856], [3.188, 8.61, 27.438], [6.69, 4.83, 26.052], [1.439, 9.757, 27.86], [10.07, 1.745, 23.69], [4.937, 9.756, 27.861], [1.435, 7.315, 27.814], [8.44, 4.502, 27.867], [10.016, 7.992, 23.87], [2.754, 2.776, 23.676], [6.688, 8.609, 27.441], [4.52, 9.634, 19.871], [1.438, 5.944, 26.343], [6.689, -0.424, 26.047], [3.186, 7.354, 25.858], [9.794, 7.168, 22.047], [3.144, 8.946, 17.564], [4.856, 0.42, 24.278], [0.81, 8.735, 16.324], [6.648, 4.21, 13.208], [4.826, 8.639, 12.175], [10.345, 0.662, 16.427], [2.298, 6.502, 22.766], [8.088, 6.458, 13.11], [3.751, 7.484, 22.656], [7.216, 5.176, 22.42], [6.012, 6.89, 15.06], [3.53, 0.515, 20.55], [5.012, 4.556, 20.514], [9.868, 1.802, 19.014], [7.948, 1.922, 16.899], [6.849, 0.547, 18.986], [1.424, 3.91, 19.251], [8.977, 7.083, 16.693], [8.659, 9.808, 20.268], [4.686, 1.73, 20.566], [6.681, 4.409, 20.683], [6.133, 0.917, 17.283], [8.679, 9.283, 15.315], [8.385, 6.686, 18.222], [3.96, 6.38, 16.996], [6.029, 1.642, 15.185], [7.38, 3.105, 19.563], [5.52, 5.765, 16.198], [6.95, 2.79, 22.004], [6.124, 1.85, 12.303], [5.771, 9.878, 16.715], [2.461, 7.564, 16.932], [9.652, 1.996, 17.264], [5.69, 1.384, 9.67], [6.743, 0.107, 21.725], [0.031, 0.24, 13.756], [10.31, 9.335, 14.983], [4.671, 1.69, 17.605], [6.577, 7.844, 21.589], [6.637, 8.38, 12.445], [9.997, 8.789, 20.94], [2.09, 1.046, 19.585], [9.687, 7.392, 19.487], [0.296, 2.849, 14.084], [9.383, 5.111, 18.453], [5.581, 2.762, 13.915], [4.723, 3.031, 23.71], [5.317, 4.181, 15.406]]}, "run_times": ["melt and quench of 2 cells with the learned potential PET-MAD, 64 runs (192 atoms): 2,609 to 7,186 s each on 4 vCPUs (AMD EPYC, Intel Xeon).", "r²SCAN relaxation, 127 runs (192 atoms): 134 to 1,825 s each on 16 vCPUs (AMD EPYC, Intel Xeon).", "HSE06 single point, 4 runs (192 atoms): 673 to 874 s each on 16 vCPUs (AMD EPYC)."]}